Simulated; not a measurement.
{"step": "AlH(CH3)2* → AlH(CH3)* + CH3*", "covered_by": "Cu*, 32 in the cell, or 21.9 a nm²", "face": "θ-CuAl₂(001)", "about": "Part of a network of reactions for the thermal atomic layer deposition of CuAl2 on itself. The slab was cut from the crystal at rev-vdW-DF2's lattice (a = 6.044, c = 4.870 Å), and is 7.1 Å thick, with its lowest 55% of atoms held and Al outermost. In rev-vdW-DF2 it had the lowest surface energy of 29 endings of 9 low-index faces that aren't polar, each in its smallest cell, at chemical potentials midway between those of the film's equilibria with its two neighbouring solids. In rev-vdW-DF2's tests of this slab with Cl, CO and an adatom, a finer k-mesh than the energies' moved an energy of adsorption by up to 0.07 eV (5.8%), a wider cell (where the site was the same) by 0.02 eV (1.8%), and more held layers by 0.10 eV (8.0%), where the percentages are of those energies' mean size. The film is taken to be this form of the crystal, though it may grow in another, or be amorphous.", "method": "Plane-wave PAW DFT in our DFT code. rev-vdW-DF2 made the structures and vibrations, from starts that learned potentials proposed, and r²SCAN+rVV10, optB88-vdW and RPBE are single points on those structures. optB88-vdW is close kin to rev-vdW-DF2, so their agreement shows little. RPBE has no dispersion, so it binds large fragments too weakly, to the slab and to each other. A star marks what is adsorbed. Energies are electronic, with no zero-point energy unless they say so. PET-MAD ran with D3 dispersion. The slab is Al64Cu24, with its lowest 48 atoms held, in a cell of 1.46 nm² by 27.5 Å, with a dipole correction. Its k-mesh is 3×3 for structures and 3×3 for energies, which are extrapolated from a Gaussian smearing of 0.2 eV. Each energy had a search for lower electronic states. rev-vdW-DF2's also tested for a magnet, and the other methods have spin only where it found one. In a bond or a structure the slab's atoms are marked (s) and the layer's (l), and z is from the slab's highest atom under the layer alone. Atoms count as bonded within 1.22 times the sum of their covalent radii plus 0.1 Å, and hollows of different stacking aren't told apart. Wavenumbers are with the slab held still, so by the reduced mass the stretch of a bond to one of its atoms is too low, by up to about half where that atom is much the lighter. The layer is held still too, so the stretch of a heavy atom's bond to one of its light atoms can be several times too low. The layer serves as the surface. Its atoms stay near their places in the lowest arrangement found in which all touch the slab, and none of the slab's moves by over about 1.8 Å. Each energy is taken against that layer alone. Whatever the equation names is added to the whole layer. Whether such a layer would form, or last at a process's temperature, isn't tested here. Each reactant and product is at its lowest found, in a cell of its own with the whole layer.", "the_layer_alone_in_rev-vdW-DF2": {"copies_by_their_bonds": {"Cu to 2 Al": 9, "Cu to 4 Al and 1 Cu": 8, "Cu to 1 Al": 6, "Cu to 3 Al": 5, "Cu to 7 Al and 1 Cu": 2, "Cu to 6 Al and 1 Cu": 1, "Cu to 6 Al and 2 Cu": 1}, "contacts_of_bonding_length_between_copies": {"Cu–Cu": 73}, "it_rebuilds_the_face": "It moves atoms of the slab by up to about 1.6 Å."}, "search": "The learned potential PET-MAD began 18 scans and 40 guesses with the bonds half made, and refined the lowest. DFT tried 3 of its lowest paths, and a lower one may exist. Moves between sites are taken to be faster than the step.", "known_errors": ["Against 15 barriers of small molecules on Ru, Rh, Ir and NiAl, derived from measurements (three are those of functionals that match molecular beams, one of them RPBE), the mean absolute error was 0.41 eV (46% of the mean size) in rev-vdW-DF2, 0.50 (55%) in r²SCAN+rVV10, 0.35 (39%) in optB88-vdW and 0.16 (18%) in RPBE. On average rev-vdW-DF2 put the 7 from the gas 0.56 eV (77%) too low, the 5 splittings on the surface 0.29 eV (31%) too low and the 3 recombinations 0.28 eV (22%) too high. In rev-vdW-DF2, 29 differences between them of over 0.2 eV (0.87 on average) were 58% off, and 86% had the right sign. So rev-vdW-DF2 missed our pass mark (0.2 eV and 25%, with differences under 50% off and 85% right in sign). RPBE met it. Trends between faces are barely tested. No measured case had a halogen, a precursor or a large ligand, or was on Mo or a silicide.", "In all 26 whole reactions that were checked against tabulated enthalpies (of metal halides, carbonyls and RuO₄), all four methods put the way from the gaseous precursor to the film too far uphill, by a mean 1.6 to 1.9 eV a molecule (47% to 57% of the mean size). Their spread doesn't show this error, and how it's shared among the steps is unknown.", "That check is of clean faces. Among spectators only two values were checked, water's binding among O on Ru and CO's barrier to burning among O on Rh (with 0.44 of a layer, against the measured 0.5), and the mean absolute error was 0.18 eV (20% of the mean size) in rev-vdW-DF2, 0.33 (37%) in r²SCAN+rVV10, 0.18 (21%) in optB88-vdW and 0.27 (30%) in RPBE. These are too few for a pass.", "A lower arrangement may exist. A fragment that is no step's reactant has seldom had such a start.", "Of 161 random states and tops on covered faces, a search twice as long from another seed found one lower by over 0.1 eV for 29 (18%), by 1.12 eV at most, and only a higher one for 25. It found one for 1 of the 2 that had none.", "In 14 random cases with no spin in the narrower cells, VASP's r²SCAN+rVV10 gave the saddles' heights over their two ends within 0.008 eV of this program's on average (1.0% of their mean size), and 0.04 eV at worst."], "outcome": "The top is a saddle that was converged on DFT's forces, with a negative curvature along its mode. DFT relaxations from its two sides gave the structures before and after it. Those could stop at 0.05 eV/Å, so either may be a shelf and no true minimum.", "top_above_the_reactants_eV": {"covered": {"r²SCAN+rVV10": 0.32, "optB88-vdW": 0.74, "RPBE": 1.13}, "clean": {"rev-vdW-DF2": 0.17, "r²SCAN+rVV10": 0.1, "optB88-vdW": 0.22, "RPBE": 0.28}}, "top_above_the_free_molecule_eV": {"covered": {"r²SCAN+rVV10": -2.69, "optB88-vdW": -1.55, "RPBE": -0.36, "signs": "agree"}, "clean": {"rev-vdW-DF2": -1.36, "r²SCAN+rVV10": -1.61, "optB88-vdW": -1.34, "RPBE": -0.69}}, "top_above_the_products_eV": {"covered": {"r²SCAN+rVV10": 0.25, "optB88-vdW": -0.09, "RPBE": 0.21}, "clean": {"rev-vdW-DF2": 0.24, "r²SCAN+rVV10": 0.07, "optB88-vdW": 0.37, "RPBE": 0.47}}, "reaction_energy_eV": {"covered": {"optB88-vdW": 0.83, "RPBE": 0.92, "signs": "agree"}, "clean": {"rev-vdW-DF2": -0.07, "r²SCAN+rVV10": 0.03, "optB88-vdW": -0.15, "RPBE": -0.19}}, "rise_of_the_top_from_the_clean_face_eV": {"r²SCAN+rVV10": -1.08, "optB88-vdW": -0.2, "RPBE": 0.34, "signs": "differ, but only by RPBE's"}, "rates": {"about": "By transition-state theory, at kT/h over the highest in free energy of the top and the two sides, with no tunnelling, diffusion or count of equivalent paths. Where two fragments meet, a constant is per site, and is to be multiplied by both coverages. The adsorbate's atoms vibrate harmonically on a rigid slab, with imaginary modes and those under 50 cm⁻¹ raised to that, which understates the entropy of what is loosely bound. They leave out the layer's own vibrations and the entropy of its arrangements.", "°C": [200, 300, 400], "forward": {"rev-vdW-DF2_zero_point_change_to_the_top_eV": -0.03, "rev-vdW-DF2_prefactor_over_the_top_at_300_°C_per_s": "3.9e+13", "log10_rate_constant_per_s": {"rev-vdW-DF2": [7.7, 8.7, 9.5], "r²SCAN+rVV10": [10.4, 11.0, 11.4], "optB88-vdW": [5.3, 6.9, 8.0], "RPBE": [3.9, 5.4], "range_without_RPBE": [5.1, 4.1, 3.4]}}, "backward": {"rev-vdW-DF2_zero_point_change_to_the_top_eV": 0.02, "rev-vdW-DF2_prefactor_over_the_top_at_300_°C_per_s": "7.7e+12", "log10_rate_constant_per_s": {"rev-vdW-DF2": [11.9, 12.1, 12.2], "r²SCAN+rVV10": [10.0, 10.5, 10.9], "optB88-vdW": [13.0, 13.1, 13.1], "RPBE": [10.4, 10.9, 11.2], "range": [3.0, 2.6, 2.2], "range_without_RPBE": [3.0, 2.6, 2.2]}}, "from_the_gas": {"about": "Of an ideal gas that is trapped at every collision, and then either leaves or takes this step, on 15 sites a nm².", "collisions_per_site_and_s_at_10_Pa": [11000.0, 9600.0, 8900.0], "log10_chance_per_collision": {"rev-vdW-DF2": [0.0, 0.0, 0.0], "r²SCAN+rVV10": [0.0, 0.0, 0.0], "optB88-vdW": [0.0, 0.0, 0.0], "RPBE": [-1.6, -2.1, -2.4], "range": [1.6, 2.1, 2.4], "range_without_RPBE": [0.0, 0.0, 0.0]}}}, "in_rev-vdW-DF2": {"apart": {"AlH(CH3)2*": "Al to 5 Cu; C to 1 Cu (×2); H to 1 Cu", "AlH(CH3)*": "Al to 6 Cu; H to 2 Cu", "CH3*": "C to 3 Cu"}, "along_the_path": {"before": {"eV_against_the_top_on_the_structures_mesh": -0.25, "parting_Al1–C6_Å": 2.09, "bonded": "Al to 5 Cu; C to 1 Cu (×2); H to 1 Cu"}, "top": {"eV_against_the_top_on_the_structures_mesh": 0.0, "parting_Al1–C6_Å": 2.94, "bonded": "Al to 1 Al and 5 Cu; C to 1 Cu; H to 1 Cu"}, "after": {"eV_against_the_top_on_the_structures_mesh": -0.14, "parting_Al1–C6_Å": 3.72, "bonded": "Al to 1 Al and 5 Cu; C to 2 Cu; H to 1 Cu"}}, "at_the_top": {"bonds_to_the_slab_Å": {"Al1–Cu(l)": [2.5, 2.57, 2.6, 2.67, 2.93], "Al1–Al(s)": [3.06], "C6–Cu(l)": [1.97], "H10–Cu(l)": [1.61]}, "own_bonds_Å": {"Al1–C2": 1.98, "Al1–H10": 1.78}, "bader_charge_e": 0.36, "bader_charges_e": {"Al1": 1.85, "C2": -0.69, "C6": -0.3}, "work_function_eV": {"the_layer_alone": 4.71, "with_it": 4.65}, "wavenumbers_cm-1": "77i 68 83 92 112 123 138 178 195 355 426 569 592 623 640 652 1098 1127 1157 1354 1382 1390 1400 1443 2901 2922 2973 3004 3007 3013", "structure_Å": "Al1 0.00 0.00 3.15; C2 -0.44 -0.89 4.86; H3 -1.38 -1.47 4.83; H4 -0.53 -0.15 5.67; H5 0.37 -1.59 5.12; C6 -0.85 2.56 4.33; H7 -1.59 2.30 5.10; H8 0.14 2.18 4.64; H9 -0.76 3.65 4.27; H10 1.64 0.61 3.47; Al(s) -1.56 0.75 0.62; Cu(l) 1.53 -2.28 2.13; Cu(l) -1.81 1.83 2.76; Cu(l) -1.94 -1.41 1.98; Cu(l) 0.19 -0.91 0.76; Cu(l) 2.11 0.56 1.93"}}, "notes": ["Where a top lies below the reactants or the products, the barrier is only the rise to the higher of those."], "doubts": ["Some of these results are doubtful; see the notes after them."], "notes_on_the_results": {"doubts": ["AlH(CH3)2* moves distant atoms of the slab or the layer by up to 1.26 Å, so its energy may include a change of the face itself.", "On PET-MAD 46 of 112 starts of AlH(CH3)2* broke up, so it may split as it lands. Its state is only the lowest that stayed whole.", "AlH(CH3)* moves distant atoms of the slab or the layer by up to 1.46 Å, so its energy may include a change of the face itself.", "In rev-vdW-DF2 4 of 5 starts of AlH(CH3)* didn't stay as they were. The lowest of those became Al(CH3)* + H*, 0.25 eV below the given state, which may be short-lived.", "CH3* moves distant atoms of the slab or the layer by up to 1.1 Å, so its energy may include a change of the face itself.", "The top moves distant atoms of the slab or the layer by up to 1.1 Å, so its energy may include a change of the face itself.", "The layer itself may not last. In rev-vdW-DF2 a structure of it in which one of the slab's atoms left its site lay 0.98 eV lower, and was set aside."]}, "run_times": ["a search for a fragment's layers with the learned potential PET-MAD (123 atoms): 3,510 s on 16 vCPUs (AMD EPYC).", "anneals by molecular dynamics, and relaxations with a learned potential, and not DFT (120 atoms): 101 s on one shared H100.", "relaxations with a learned potential, and not DFT (120 atoms): 2 s on one shared H100.", "rev-vdW-DF2 relaxation of a slab in our DFT code, 4 runs (120 atoms): 137 to 275 s each on 32 vCPUs (AMD EPYC).", "rev-vdW-DF2 single point on a slab in our DFT code, with a search for lower electronic states, 6 runs (120 to 130 atoms): 61 to 644 s each on 16 vCPUs (AMD EPYC, Intel Xeon).", "a search for a fragment's poses with the learned potential PET-MAD (130 atoms): 1,524 s on 16 vCPUs (AMD EPYC).", "a search for a step's saddles with the learned potential PET-MAD (130 atoms): 2,029 s on 16 vCPUs (AMD EPYC).", "rev-vdW-DF2 search for a saddle and its ends in our DFT code, with the learned potential PET-MAD choosing the steps (130 atoms): 2,406 s on 32 vCPUs (AMD EPYC).", "r²SCAN+rVV10 single point on a slab in our DFT code, with a search for lower electronic states, 3 runs (120 to 130 atoms): 253 to 359 s each on 16 vCPUs (AMD EPYC).", "optB88-vdW single point on a slab in our DFT code, with a search for lower electronic states, 3 runs (120 to 130 atoms): 71 to 198 s each on 16 vCPUs (AMD EPYC, Intel Xeon).", "RPBE single point on a slab in our DFT code, with a search for lower electronic states, 3 runs (120 to 130 atoms): 60 to 171 s each on 16 vCPUs (AMD EPYC, Intel Xeon).", "rev-vdW-DF2 force constants of an adsorbate by finite differences in our DFT code, 2 runs (130 atoms): 1,216 to 4,175 s each on 16 vCPUs (AMD EPYC, Intel Xeon).", "rev-vdW-DF2 relaxation of a slab in our DFT code (120 atoms): 659 s on 16 vCPUs (Intel Xeon)."]}